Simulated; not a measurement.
{"formula": "Pd2HfAl", "space_group": "Fm-3m", "property": "relaxed structure and ground state", "method": {"name": "r²SCAN+rVV10", "program": "dft", "spin_orbit_shift_from": {"band gap": "r²SCAN+rVV10+SOC", "formation energy": "r²SCAN+rVV10+SOC"}, "in_general": "The crystal is relaxed with density functional theory in a plane-wave PAW code, using r²SCAN+rVV10, with spin. That is r²SCAN, a meta-GGA functional, with the nonlocal rVV10 term for dispersion forces. DFT starts from a learned potential's guess (PET-MAD or PET-OMat) where that lies near the starting structure, and from the starting structure too where the guess goes far. A few collinear magnetic orders are tried wherever a moment survives, and the relaxation keeps the starting symmetry unless such an order lowers it. All this is at 0 K, for perfectly ordered crystals, without zero-point energy, spin–orbit coupling or a Hubbard U.", "caveats": ["In tests, the formation energies of hafnium's oxides and nitrides differed by up to 0.07 eV per atom between programs that used the same functional."]}, "values": {"volume_Å3_per_atom": 16.12, "density_g_per_cm3": 10.77, "formation_energy_eV_per_atom": -0.833, "cohesive_energy_eV_per_atom": 5.66, "band_gap_eV": 0.0, "formation_energy_with_spin_orbit_eV_per_atom": -0.832, "band_gap_with_spin_orbit_eV": 0.0, "magnetic_order": "none"}, "structure": {"cell": {"a": 6.366}, "sites": [["Pd", "8c", 0.25, 0.25, 0.25], ["Hf", "4a", 0, 0, 0], ["Al", "4b", 0.5, 0.5, 0.5]], "relaxed_in": "r²SCAN+rVV10", "starting_structure": "a calculated one from the Materials Project", "before_relaxation": {"space_group": "Fm-3m", "cell": {"a": 6.379}, "sites": [["Pd", "8c", 0.25, 0.25, 0.25], ["Hf", "4a", 0, 0, 0], ["Al", "4b", 0.5, 0.5, 0.5]]}}, "notes_on_the_results": {"notes": ["Relaxed Pd₂HfAl: space group Fm-3m, 4 atoms in the primitive cell, 16.12 Å³ per atom, 10.77 g/cm³", "Neighbours: Pd has 4 Al at 2.76 Å, 4 Hf at 2.76 Å and 6 Pd at 3.18 Å. Hf has 8 Pd at 2.76 Å and 6 Al at 3.18 Å. Al has 8 Pd at 2.76 Å and 6 Hf at 3.18 Å.", "Formation energy: −0.833 eV per atom, from fcc Pd (space group Fm-3m, ferromagnetic in r²SCAN+rVV10, unlike the real metal; the moments lower it by about 10 meV per atom), hcp Hf (space group P6_3/mmc) and fcc Al (space group Fm-3m).", "Magnetism: no moments. No lower state came from starting with parallel spins.", "Band gap (r²SCAN+rVV10): none, so it is a metal. The density of states at the Fermi level, averaged over about 0.1 eV, is 0.54 per eV per atom.", "In r²SCAN+rVV10 it is a metal with spin–orbit coupling and without it. The coupling lowers the density of states at the Fermi level by 0.01 per eV per atom, to 0.53.", "In r²SCAN+rVV10 the coupling hardly changes the formation energy, though the value then rounds to −0.832."]}, "run_times": {"this_calculation": ["r²SCAN+rVV10 single point, 4 runs (4 atoms): from 4 s (8×8×8 k-mesh, light settings) to 6 s (8×8×8 k-mesh, spin-polarised, light settings) on 4 vCPUs (Intel Xeon), summing to 20 s.", "r²SCAN+rVV10 relaxation (4 atoms, 8×8×8 k-mesh, 5 steps): 7 s on 4 vCPUs (Intel Xeon).", "r²SCAN+rVV10 relaxation (4 atoms, 15×15×15 k-mesh, 4 steps): 5 s on 16 vCPUs (AMD EPYC).", "r²SCAN+rVV10 single point with band energies (4 atoms, 9×9×9 k-mesh, bands at 132 k-points): 8 s on 4 vCPUs (Intel Xeon).", "r²SCAN+rVV10 single point with density of states (4 atoms, 13×13×13 k-mesh): 7 s on 4 vCPUs (Intel Xeon).", "r²SCAN+rVV10+SOC single point with density of states (4 atoms, 13×13×13 k-mesh): 6 s on 16 vCPUs (AMD EPYC).", "Together these used 5.7 vCPU-minutes."]}}